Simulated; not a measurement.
{"material": "GaN with Sb on 4.17% of the cation sites, stress-free", "series": ["GaN with 2 X on cation sites, in a cell of 48 formula units, stress-free: the element X changes", "GaN with n Sb on cation sites, in a cell of 48 formula units, stress-free: the number n changes"], "method": "Plane-wave PAW DFT in our DFT code, with static nuclei, in a neutral periodic cell of 48 formula units, Ga46Sb2N48. Structures were searched with the learned potential PET-MAD, which also proposed the steps, and relaxed on r²SCAN+rVV10's forces at the k-point (¼, ¼, ¼). Values in r²SCAN, PBEsol and LDA are each relaxed again in that functional, on its own lattice, and HSE06's are single points on the r²SCAN+rVV10 structures. Energies, gaps and charges are taken on four k-points that include Γ, after a search for lower electronic states, which also tries spin in the main method, and in the others if the gap is narrow. A gap is between the last filled and the first empty level there, a defect's included. The smooth cutoff is centred at 570 eV, or 510 eV in HSE06. The cell's size and c/a are free, and it keeps its hexagonal shape. The cations are in one fixed quasi-random arrangement. Coordinations are Hoppe's effective ones, with their weighted bond lengths. The dopants' and vacancies' sites aren't searched again in the reversed state, so it can differ in energy. Uniform reversal is a climbing elastic band on which the columns of atoms along c are held in step. The atoms are otherwise free. A barrier is its top over the starting state. That top wasn't tested for a second unstable direction, so a lower way may lie beside it. The polarisation is half the charge that a reversal moves along c, by Berry phases. Those phases, and the images' and the reversed state's energies, are at (¼, ¼, ¼). The steepest slope is the field along c at which the band's own path would run downhill throughout. Nothing is relaxed in a field, so it only estimates the intrinsic coercive field. Real films switch by nuclei and moving walls, at lower fields. The free path holds no atoms, and its barrier depends on the cell's size. It was searched with PET-MAD, on which its way between the saddles rests. The other methods have only the saddle that is highest in the main one.", "known_errors": ["The checks against measurements give mean differences, for r²SCAN+rVV10 unless another method is named. Our marks were set beforehand. A value's is in brackets, and changes between compositions or stresses have to be within 50% of their size, with 80% going the right way.", "The polarisation, against the remanent one of AlScN, AlBN, AlYN, AlGdN, GaScN and ZnMgO films: 7% off on 15 values (mark 10%); the changes are 37% off; 6 of 6 go the right way. This met our marks.", "The steepest slope of a uniform reversal's energy against its polarisation, in stress-free cells, against alloy films' coercive fields: 4.0 times as large on 9 values (mark 50%). This missed our marks. In clamped AlScN it's 6 times. Films switch by nuclei and moving walls.", "That slope's relative changes, against those of coercive fields: the changes are 39% off; 12 of 14 go the right way. This met our marks.", "Barriers have no measured values. Other dopants weren't checked, nor the effects of vacancies.", "VASP's r²SCAN+rVV10 differs by 1% on 6 barriers (of 228 meV per formula unit on average).", "In undoped crystals, on 24 barriers (of 409 meV per formula unit on average), the differences from the RPA are 3% for r²SCAN+rVV10, 4% for r²SCAN, 8% for PBEsol, 4% for LDA and 2% for HSE06.", "The free path is searched twice, the second time harder, and the lower sound one is kept. ", "Our DFT code warns that the Berry phases' mesh is coarse, but 2×2×4 k-points changed 7 polarisations by 0.2% at most.", "Another quasi-random arrangement of the dopants changed 12 uniform barriers by 4% on average, and 19 meV per formula unit at most."], "doubts": ["Some of these results are doubtful; see the notes after them."], "starting_state": {"r²SCAN+rVV10": {"a_A": 3.193, "c_A": 5.221, "c_over_a": 1.635, "mean_u": 0.3785, "least_and_most_buckling_of_a_column_A": [0.19, 0.76], "volume_per_cation_site_A3": 23.06, "by_element": {"Ga": {"coordination": 4.0, "bond_A": 1.95, "bader_charge_e": 1.66}, "Sb": {"coordination": 3.1, "bond_A": 2.12, "bader_charge_e": 1.54}, "N": {"coordination": 3.9, "bond_A": 1.953, "bader_charge_e": -1.66}}}, "gap_eV": {"r²SCAN+rVV10": 0.97, "HSE06": 1.62}}, "uniform_reversal": {"by the layered hexagonal structure": {"motion": "Each buckled layer flattens, and buckles the other way.", "barrier_meV_per_formula_unit": null, "polarisation_uC_per_cm2": {"r²SCAN+rVV10": 128.8, "r²SCAN": 128.0, "PBEsol": 128.5, "LDA": 131.3}, "steepest_slope_as_a_field_there_and_back_MV_per_cm": {"r²SCAN": [38.3, 38.2]}, "reversed_state's_energy_meV_per_formula_unit": {"r²SCAN+rVV10": 0.0, "r²SCAN": 0.0, "PBEsol": 0.0, "LDA": 0.0}, "no_field": "In r²SCAN+rVV10, PBEsol and LDA the band takes another way, or is too irregular for one.", "r²SCAN+rVV10": {"anions'_mean_travel_against_the_cations_A": 1.269, "effective_charge_of_an_anion_over_that_travel_e": -2.92, "images": {"charge_switched_uC_per_cm2": [0.0, 1.9, 6.2, 18.6, 45.0, 83.5, 127.6, 170.2, 207.3, 235.1, 249.0, 254.9, 257.5], "energy_meV_per_formula_unit": [0.0, 12.9, 49.8, 121.8, 256.8, 416.2, 483.9, 420.8, 272.8, 132.6, 53.3, 12.7, 0.0], "largest_force_left_eV_per_A": 1.7}}, "top": {"r²SCAN+rVV10": {"a_A": 3.312, "c_A": 4.817, "c_over_a": 1.454, "mean_u": 0.4997, "least_and_most_buckling_of_a_column_A": [-0.17, 0.18], "volume_per_cation_site_A3": 22.88, "by_element": {"Ga": {"coordination": 3.4, "bond_A": 1.929, "bader_charge_e": 1.69}, "Sb": {"coordination": 3.8, "bond_A": 2.138, "bader_charge_e": 1.67}, "N": {"coordination": 3.4, "bond_A": 1.935, "bader_charge_e": -1.69}}}, "gap_eV": {"r²SCAN+rVV10": 0.45, "HSE06": 0.93}}}}, "lowest_free_path_found": {"search": "PET-MAD relaxed 10 paths, towards 1 reversed state. The one that was kept, by its r²SCAN+rVV10 top, began as the route by the layered hexagonal structure, taken by single columns. It has 22 high summits in PET-MAD, of which r²SCAN+rVV10 refined 5.", "barrier_meV_per_formula_unit": {"r²SCAN+rVV10": 118.5, "HSE06": 107.9}, "PET-MAD": {"deepest_well_on_the_way_under_both_polar_states_meV_per_formula_unit": 48}, "r²SCAN+rVV10": {"barrier_eV_per_cell": 5.69, "columns_at_the_top": {"under a fifth of the way": 9, "on their way": 3, "over four fifths of the way": 12}}, "top": {"r²SCAN+rVV10": {"a_A": 3.202, "c_A": 5.337, "c_over_a": 1.667, "mean_u": 0.5171, "least_and_most_buckling_of_a_column_A": [-0.71, 0.71], "volume_per_cation_site_A3": 23.69, "by_element": {"Ga": {"coordination": 3.9, "bond_A": 1.947, "bader_charge_e": 1.67}, "Sb": {"coordination": 3.0, "bond_A": 2.088, "bader_charge_e": 1.56}, "N": {"coordination": 3.9, "bond_A": 1.949, "bader_charge_e": -1.66}}}, "gap_eV": {"r²SCAN+rVV10": 1.25, "HSE06": 1.95}}}, "changes": {"from": "GaN, stress-free", "the barrier on the lowest free path found, in meV per formula unit": {"r²SCAN+rVV10": -7.7, "HSE06": -8.5, "methods_agree_on_the_sign": "yes among these, but there is no value in r²SCAN, PBEsol and LDA"}, "the polarisation that reverses by the layered hexagonal structure, in μC/cm²": {"r²SCAN+rVV10": -5.4, "r²SCAN": -5.5, "PBEsol": -5.2, "LDA": -5.3, "methods_agree_on_the_sign": "yes"}}, "notes_on_the_results": {"doubts": ["A force of 1.38 eV/Å is left in the top of the route by the layered hexagonal structure, so its energy isn't given.", "In PBEsol and LDA, the top of the route by the layered hexagonal structure didn't settle, so it has no value there.", "r²SCAN+rVV10 found no saddle near the free path's top, which was only relaxed across PET-MAD's path, and wasn't relaxed in other functionals.", "The free path's top lies at 3.43 eV a cell in PET-MAD and 5.70 in r²SCAN+rVV10, where an atom has moved 0.79 Å from the path. So the search is a poor guide here, and it wasn't tested that this saddle still joins the two states."]}, "run_times": ["one route's r²SCAN+rVV10 relaxations and elastic bands in our DFT code, with starts and steps from PET-MAD (96 atoms): 6,749 s on 8 vCPUs (Intel Xeon).", "a search for paths with PET-MAD, and its r²SCAN+rVV10 saddles in our DFT code, 2 runs (96 atoms): 2,284 to 5,760 s each on 16 vCPUs (AMD EPYC, Intel Xeon).", "r²SCAN+rVV10 single points in our DFT code, with a search for lower electronic states and Bader charges (96 atoms): 1,566 s on 8 vCPUs (Intel Xeon).", "the phases, bands and saddle relaxed again in r²SCAN, in our DFT code, with steps from PET-MAD (96 atoms): 2,792 s on 8 vCPUs (AMD EPYC).", "r²SCAN single points in our DFT code, with a search for lower electronic states (96 atoms): 1,755 s on 8 vCPUs (Intel Xeon).", "the phases, bands and saddle relaxed again in PBEsol, in our DFT code, with steps from PET-MAD (96 atoms): 7,600 s on 8 vCPUs (Intel Xeon).", "PBEsol single points in our DFT code, with a search for lower electronic states (96 atoms): 1,451 s on 8 vCPUs (Intel Xeon).", "the phases, bands and saddle relaxed again in LDA, in our DFT code, with steps from PET-MAD (96 atoms): 4,857 s on 8 vCPUs (AMD EPYC).", "LDA single points in our DFT code, with a search for lower electronic states (96 atoms): 881 s on 8 vCPUs (Intel Xeon).", "HSE06 single points in our DFT code, with a search for lower electronic states (96 atoms): 11,349 s on 16 vCPUs (Intel Xeon).", "r²SCAN+rVV10 single points in our DFT code, with a search for lower electronic states and Berry phases (96 atoms): 180 s on 8 vCPUs (Intel Xeon).", "r²SCAN single points in our DFT code, with a search for lower electronic states and Berry phases (96 atoms): 374 s on 8 vCPUs (Intel Xeon).", "PBEsol single points in our DFT code, with a search for lower electronic states and Berry phases (96 atoms): 192 s on 8 vCPUs (Intel Xeon).", "LDA single points in our DFT code, with a search for lower electronic states and Berry phases (96 atoms): 1,096 s on 8 vCPUs (Intel Xeon)."]}